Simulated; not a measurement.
{"fragment": "CHCHCHCC", "formula": "C5H3", "face": "δ-Ni₂Si(100)", "about": "Part of a network of reactions for the thermal atomic layer deposition of Ni2Si on itself. The slab was cut from the crystal at rev-vdW-DF2's lattice (a = 5.016, b = 3.715, c = 7.040 Å), and is 6.9 Å thick, with its lowest 44% of atoms held and Ni outermost. In rev-vdW-DF2 it had the lowest surface energy, by only 1 to 3%, of 57 endings of 9 low-index faces that aren't polar, each in its smallest cell, at chemical potentials midway between those of the film's equilibria with its two neighbouring solids. In rev-vdW-DF2's tests of this slab with Cl, CO and an adatom, a finer k-mesh than the energies' moved an energy of adsorption by up to 0.007 eV (0.5%), a wider cell (where the site was the same) by 0.009 eV (0.7%), and more held layers by 0.07 eV (5.0%), where the percentages are of those energies' mean size. The film is taken to be this form of the crystal, though it may grow in another, or be amorphous.", "method": "Plane-wave PAW DFT. rev-vdW-DF2 made the structures and vibrations, from starts that learned potentials proposed, and r²SCAN+rVV10, optB88-vdW and RPBE are single points on those structures. optB88-vdW is close kin to rev-vdW-DF2, so their agreement shows little, and RPBE has no dispersion, so it binds large fragments too weakly. A star marks what is adsorbed. Each fragment is alone in its cell on a clean face, where a film that grows is crowded and rough. Energies are electronic, with no zero-point energy unless they say so. The slab is Ni48Si24, with its lowest 32 atoms held, in a cell of 1.05 nm² by 22.5 Å, with a dipole correction. Its k-mesh is 2×2 shifted for structures and 3×3 for energies, which are extrapolated from a Gaussian smearing of 0.2 eV. Each energy had a search for lower electronic states. rev-vdW-DF2's also tested for a magnet, and the other methods have spin only where it found one. Free molecules and solids were relaxed in rev-vdW-DF2 too, in cells and meshes of their own, and each method has one cutoff for them and the slab. Atoms count as bonded within 1.22 times the sum of their covalent radii plus 0.1 Å, and hollows of different stacking aren't told apart. Wavenumbers are with the slab held still, so by the reduced mass the stretch of a bond to one of its atoms is too low, by up to about half where that atom is much the lighter.", "search": "The learned potential PET-MAD relaxed 112 starts, which were made by docking it at random sites. It then tried 96 changes to the lowest. Another learned potential relaxed 144 more starts. DFT relaxed 5 of the proposed structures.", "known_errors": ["Against 9 binding energies of H, O and small molecules on Ru, Rh and Ir, derived from measurements, the mean absolute error was 0.33 eV (29% of the mean size) in rev-vdW-DF2, 0.49 (43%) in r²SCAN+rVV10, 0.33 (29%) in optB88-vdW and 0.29 (25%) in RPBE. In rev-vdW-DF2, all of them were too strong. RPBE's error is mostly that of NH₃ and two alkanes, which it binds too weakly or not at all. In rev-vdW-DF2, 7 differences between them of over 0.2 eV (0.61 on average) were 25% off, and 100% had the right sign. So rev-vdW-DF2 missed our pass mark (0.2 eV and 25%, with differences under 50% off and 85% right in sign). Trends between faces are barely tested. No measured case had a halogen, a precursor or a large ligand, or was on Mo or a compound.", "A random 75 early fragments were searched again, about three times as hard and from another seed. In rev-vdW-DF2 that found a state over 0.1 eV lower (3% of a mean formation energy) in 6 of them, by at most 0.8 eV. The larger ones among them had had about 50 to 65 starts on PET-MAD, where later ones have 112."], "first_starts_that_became_something_else_on_PET-MAD": {"cyclo[CCCHCHCH]*": 2, "cyclo[CH(CC)CHCH]*": 1, "cyclo[CCCH(CH)CH]*": 1}, "formation_energy_eV": {"reaction": "5 CH4(g) → CHCHCHCC* + 8.5 H2(g)", "rev-vdW-DF2": 6.67, "r²SCAN+rVV10": 7.15, "optB88-vdW": 6.76, "RPBE": 8.32, "range": "1.65 eV, 23% of their mean size (0.48 eV without RPBE)", "signs": "agree"}, "in_rev-vdW-DF2": {"bonded": "C to 2 Ni and 1 Si; C to 1 Ni (×3); C to 1 Ni and 1 Si", "bonds_to_the_slab_Å": {"C1–Si(s)": [1.81], "C1–Ni(s)": [1.97, 2.19], "C2–Ni(s)": [1.95], "C3–Ni(s)": [2.09], "C5–Ni(s)": [2.06], "C7–Si(s)": [1.89], "C7–Ni(s)": [2.14]}, "own_bonds_Å": {"C1–C2": 1.32, "C2–C3": 1.42, "C3–H4": 1.09, "C3–C5": 1.43, "C5–H6": 1.09, "C5–C7": 1.42, "C7–H8": 1.1}, "bader_charge_e": -1.89, "bader_charges_e": {"C1": -0.93, "C2": -0.24, "C3": -0.05, "H4": 0.07, "C5": -0.06, "H6": 0.05, "C7": -0.77, "H8": 0.05}, "work_function_eV": {"clean": 4.95, "with_it": 4.52}, "d_band_centre_of_the_bonded_atoms_when_clean_eV": -1.52, "largest_move_of_a_slab_atom_Å": 0.31, "wavenumbers_cm-1": "191 206 232 260 336 377 385 467 497 551 726 768 820 923 963 1075 1162 1260 1361 1400 1660 3007 3037 3084", "poses_and_their_eV_above_it_on_the_structures_mesh": [["C to 2 Ni and 1 Si; C to 1 Ni (×3); C to 1 Ni and 1 Si", 0.0], ["C to 3 Ni and 1 Si; C to 1 Ni; C to 1 Ni and 1 Si", 0.06], ["C to 3 Ni and 1 Si; C to 1 Ni and 1 Si (×2); C to 1 Ni (×2)", 0.09], ["C to 1 Ni and 1 Si (×2); C to 1 Ni (×3)", 0.31], ["C to 2 Ni and 1 Si; C to 1 Ni (×3); C to 2 Ni", 0.31]], "structure_Å": "C1 0.00 0.00 0.64; C2 1.15 0.35 1.18; C3 2.30 -0.08 1.89; H4 2.84 0.66 2.49; C5 2.63 -1.45 2.05; H6 3.34 -1.71 2.84; C7 2.25 -2.48 1.15; H8 2.68 -3.46 1.38; Ni(s) 1.06 -0.33 -1.25; Si(s) -1.28 0.03 -0.65; Ni(s) 0.51 1.81 0.05; Ni(s) 3.22 -0.84 0.18; Si(s) 1.45 -2.53 -0.56"}, "run_times": ["a search for a fragment's poses with the learned potential PET-MAD (80 atoms): 1,152 s on 16 vCPUs (AMD EPYC).", "relaxations with a learned potential, and not DFT (80 atoms): 20 s on one shared H100.", "rev-vdW-DF2 relaxation of a slab, 6 runs (72 to 80 atoms): 23 to 81 s each on 16 vCPUs (AMD EPYC).", "rev-vdW-DF2 single point on a slab, with a search for lower electronic states, 4 runs (72 to 80 atoms): 21 to 296 s each on 16 vCPUs (AMD EPYC).", "r²SCAN+rVV10 single point on a slab, with a search for lower electronic states, 2 runs (72 to 80 atoms): 89 to 132 s each on 16 vCPUs (AMD EPYC).", "optB88-vdW single point on a slab, with a search for lower electronic states, 2 runs (72 to 80 atoms): 32 to 60 s each on 16 vCPUs (AMD EPYC).", "RPBE single point on a slab, with a search for lower electronic states, 2 runs (72 to 80 atoms): 26 to 32 s each on 16 vCPUs (AMD EPYC).", "rev-vdW-DF2 force constants of an adsorbate by finite differences in the DFT code, 2 runs (80 atoms): 285 to 414 s each on 16 vCPUs (AMD EPYC)."]}